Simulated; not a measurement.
{"material": "amorphous As₃₂Ge₃₁Te₃₇", "family": "infrared chalcogenide glasses", "design": {"base": "As", "second": "Ge", "second_percent": 31, "third": "Te", "third_percent": 37, "fourth": null, "fourth_percent": 0}, "nominal_atomic_percent": {"As": 32.0, "Ge": 31.0, "Te": 37.0}, "method": "One cell of this glass, which learned potentials quenched from the melt and DFT then relaxed. One cell's values scatter about the glass's. The melts were cooled under a load, which was chosen to bring six trial glasses near their measured densities. So fast a quench leaves more disorder than a real glass has, and the composition may really crystallise or unmix. VASP then calculated the cells in r²SCAN+rVV10 at one k-point, without spin. A cell counts as relaxed if no force is over 0.15 eV/Å. A learned potential proposes how the ions follow a strain or a field, and directions in which it slides are pinned. That can leave one cell's modulus a fifth too high. The moduli are Voigt's averages, an upper bound. Neighbours are counted within 0.4 Å of the sum of their covalent radii but not across four-membered rings, and their means are over the atoms. The mean bond length averages each kind of bond's median. The formation energy is from the elements' crystals and molecules, whose runs had their own cutoff and k-meshes, with no correction. The electrons' responses are plain r²SCAN's. The spectrum is of independent electrons on a finer mesh, with the empty bands raised by HSE06's shift. Tauc's line is fitted where α is 100,000 to 400,000 per cm. The index is at 1550 nm, from that spectrum alone. The index leaves out the defects' absorption, below the Tauc gap or under 0.25 eV in r²SCAN. A nearly gapless cell's index can be a fifth from the others'.", "check_against_measurements": {"summary": "Against measurements on chalcogenide films and glasses, this method's mean error, and its root-mean-square error in a change, were: density 3% low and 4% (32 cases, and 1 with no value); Young's modulus 14% low and 20% (32 cases); index 7% high and 11% (18 cases); dielectric constant κ 4% high and 24% (8 cases, and 2 with no value); Tauc gap 22% low and 29% (27 cases). Over amorphous materials of all sorts, they were 1% high and 2% for 50 bond lengths, and 1% high and 13% for 53 coordination numbers. Between like materials the Tauc gap did no better than predicting no change. There were too few cases to judge dielectric constant κ. No formation energy or thermal conductivity was compared.", "properties": {"density": {"bar": "met", "least_change_taken_as_resolved": "10%"}, "Young's modulus": {"bar": "missed, with an error in a change of 20%, against a bar of 13% and 44% for predicting no change", "least_change_taken_as_resolved": "22%"}, "refractive index": {"bar": "missed, with an error in a change of 11%, against a bar of 3.5% and 22% for predicting no change", "least_change_taken_as_resolved": "13%"}, "mean bond length": {"bar": "missed, with an error in a change of 2.7% among films, against a bar of 2% and 22% for predicting no change", "least_change_taken_as_resolved": "4%"}, "mean coordination number": {"bar": "missed, with an error in a change of 13% (15% among films), against a bar of 10% and 69% for predicting no change", "least_change_taken_as_resolved": "17%"}}, "failed": {"Tauc gap, between like materials": "an error in a change of 29%, against a bar of 9% and 24% for predicting no change"}}, "atoms_in_the_cell": {"As": 32, "Ge": 31, "Te": 37}, "density_g_per_cm3": 5.333, "youngs_modulus_gpa": 25.118, "mean_coordination": 2.96, "mean_bond_length_angstrom": 2.616, "formation_energy_ev_per_atom": 0.082, "static_dielectric_constant": 29.907, "refractive_index": 4.639, "tauc_gap_ev": 0.601, "bulk_modulus_gpa": 20.484, "shear_modulus_gpa": 9.693, "electronic_dielectric_constant": 18.313, "hse06_gap_between_levels_at_gamma_ev": 0.644, "failures": [], "structure_from_the_learned_potential": {"cubic_cell_side_angstrom": 14.212, "positions_angstrom": {"As": [[7.133, 12.197, 10.399], [7.949, 4.514, 2.746], [14.122, 8.894, 6.888], [13.87, 8.77, 3.17], [9.291, 5.107, 11.164], [4.54, 2.531, 1.701], [0.833, 4.708, 14.144], [6.081, 1.627, 3.781], [6.501, 8.833, 6.327], [6.969, 8.128, 10.326], [0.929, 10.135, 10.269], [9.82, 3.522, 14.101], [11.288, 5.92, 2.256], [13.241, 1.186, 12.588], [12.381, 8.864, 5.101], [3.334, 8.754, 4.501], [8.105, 13.574, 8.546], [10.961, 1.716, 11.738], [6.386, 5.193, 13.494], [11.376, 3.846, 10.555], [7.03, 12.285, 6.775], [4.318, 2.374, 5.346], [10.449, 4.785, 4.344], [1.278, 2.805, 3.64], [11.068, 2.471, 3.549], [8.494, 8.94, 12.103], [5.302, 9.908, 9.789], [6.241, 2.743, 14.123], [3.435, 9.484, 1.244], [11.628, 11.209, 5.343], [8.177, 2.45, 1.391], [9.144, 5.747, 0.918]], "Ge": [[2.018, 4.638, 9.571], [9.697, 10.962, 3.823], [13.254, 3.748, 8.07], [4.087, 9.881, 6.599], [13.651, 2.729, 0.276], [13.288, 4.99, 11.782], [6.087, 2.649, 7.058], [1.469, 1.007, 7.734], [6.831, 13.624, 4.721], [6.76, 13.902, 12.133], [1.449, 10.263, 3.984], [11.686, 3.615, 1.478], [4.552, 12.371, 7.121], [6.219, 0.849, 8.71], [7.251, 14.009, 1.582], [4.185, 2.724, 10.396], [5.441, 4.629, 2.581], [8.742, 4.92, 8.801], [12.86, 10.535, 1.803], [2.026, 8.072, 11.454], [7.488, 9.919, 4.337], [10.28, 7.399, 11.217], [9.254, 11.136, 11.145], [11.463, 12.294, 11.733], [13.244, 2.77, 4.657], [3.158, 3.808, 13.935], [0.154, 11.098, 14.026], [7.126, 6.488, 5.263], [11.61, 8.285, 9.212], [8.104, 8.726, 8.217], [3.906, 9.744, 11.809]], "Te": [[4.296, 5.071, 11.769], [4.645, 13.707, 13.648], [9.973, 10.559, 8.611], [3.131, 14.009, 5.545], [4.525, 6.296, 0.824], [0.638, 2.485, 10.384], [0.76, 1.066, 1.751], [4.633, 5.348, 4.906], [1.343, 8.484, 14.104], [5.456, 10.059, 13.864], [5.672, 11.575, 3.428], [2.33, 11.851, 11.68], [12.895, 10.072, 11.665], [9.845, 6.912, 7.393], [11.903, 6.898, 13.197], [4.126, 13.628, 9.432], [10.341, 9.831, 1.585], [11.713, 14.086, 9.862], [8.254, 2.37, 5.703], [8.757, 13.486, 13.682], [2.824, 1.372, 12.384], [13.977, 6.275, 9.478], [12.819, 5.2, 5.624], [1.033, 11.211, 6.419], [1.678, 7.197, 5.791], [12.871, 12.575, 3.497], [9.961, 2.803, 7.967], [13.183, 0.977, 6.53], [6.151, 4.933, 8.335], [1.798, 3.669, 7.059], [9.242, 13.544, 3.55], [1.094, 5.204, 2.515], [3.559, 8.236, 8.587], [7.276, 7.848, 2.844], [2.191, 11.784, 1.934], [12.232, 13.377, 14.085], [6.848, 2.071, 10.95]]}}, "structure_relaxed_by_dft": {"cubic_cell_side_angstrom": 14.289, "positions_angstrom": {"As": [[7.162, 12.142, 10.477], [7.98, 4.323, 2.657], [14.09, 9.183, 7.085], [13.927, 9.014, 3.326], [9.291, 5.151, 11.247], [4.584, 2.561, 1.703], [0.831, 4.833, 14.121], [6.124, 1.687, 3.514], [6.689, 8.787, 6.314], [7.079, 8.098, 10.437], [0.687, 9.962, 10.464], [9.828, 3.612, 14.089], [11.211, 5.99, 2.292], [13.188, 1.256, 12.713], [12.416, 9.13, 5.221], [3.222, 8.759, 4.638], [8.21, 13.495, 8.642], [10.921, 1.811, 11.916], [6.404, 5.255, 13.418], [11.359, 3.902, 10.678], [7.264, 12.136, 6.865], [4.535, 2.44, 5.244], [10.419, 4.685, 4.327], [1.358, 2.829, 3.613], [11.219, 2.444, 3.438], [8.569, 8.933, 12.222], [5.385, 9.846, 9.892], [6.188, 2.774, 14.131], [3.52, 9.635, 1.385], [11.661, 11.49, 5.396], [8.2, 2.347, 1.213], [9.069, 5.791, 0.921]], "Ge": [[1.877, 4.521, 9.643], [9.797, 11.119, 3.814], [13.482, 3.664, 7.915], [4.326, 9.791, 6.639], [13.686, 2.884, 0.258], [13.383, 5.045, 11.793], [6.272, 2.531, 7.042], [1.623, 0.973, 7.645], [7.081, 13.941, 5.113], [6.623, 13.754, 12.262], [1.483, 10.452, 4.172], [11.692, 3.738, 1.411], [4.771, 12.309, 7.016], [6.306, 0.719, 8.743], [6.867, 13.658, 1.848], [4.238, 2.792, 10.324], [5.491, 4.675, 2.5], [8.849, 4.967, 8.836], [13.025, 10.823, 1.898], [1.88, 8.008, 11.705], [7.648, 9.957, 4.334], [10.376, 7.401, 11.336], [9.248, 11.21, 11.414], [11.445, 12.435, 11.903], [13.365, 2.882, 4.568], [3.167, 3.895, 13.815], [0.239, 11.397, 14.189], [7.296, 6.443, 5.225], [11.678, 8.242, 9.273], [8.227, 8.768, 8.313], [3.821, 9.743, 11.842]], "Te": [[4.305, 5.163, 11.629], [4.379, 13.797, 13.571], [10.055, 10.584, 8.786], [3.388, 14.094, 5.493], [4.589, 6.356, 0.678], [0.388, 2.335, 10.194], [0.7, 1.155, 1.724], [4.757, 5.381, 4.886], [1.351, 8.785, 0.011], [5.359, 10.21, 13.921], [5.763, 11.586, 3.516], [2.208, 11.833, 11.497], [12.865, 10.188, 12.104], [10.013, 6.965, 7.434], [12.076, 6.888, 13.271], [4.223, 13.483, 9.322], [10.527, 10.164, 1.472], [11.675, 14.212, 9.989], [8.529, 2.102, 5.839], [8.365, 12.915, 13.957], [2.719, 1.444, 12.198], [14.069, 6.353, 9.491], [12.788, 5.285, 5.532], [1.059, 11.413, 6.599], [1.513, 7.385, 6.011], [12.986, 12.856, 3.608], [10.156, 2.809, 8.185], [13.352, 1.073, 6.474], [6.279, 4.85, 8.268], [1.912, 3.715, 7.035], [9.157, 13.628, 3.369], [1.227, 5.199, 2.447], [3.637, 8.215, 8.621], [7.423, 7.842, 2.85], [2.343, 11.933, 2.111], [11.968, 13.652, 14.219], [6.799, 1.876, 11.051]]}}, "run_times": ["melt and quench on a learned NEP in LAMMPS, and an anneal on PET-MAD-S 1.6, 6 runs (100 atoms): 1,640 to 2,035 s each on 4 vCPUs (AMD EPYC).", "r²SCAN+rVV10 relaxation in VASP, 6 runs (100 atoms): 422 to 1,493 s each on 16 vCPUs (AMD EPYC, Intel Xeon).", "r²SCAN response to a field in VASP, 3 runs (100 atoms): 2,763 to 4,295 s each on 16 vCPUs (AMD EPYC).", "r²SCAN+rVV10 force constants in VASP, 3 runs (100 atoms): 408 to 641 s each on 16 vCPUs (AMD EPYC, Intel Xeon).", "r²SCAN+rVV10 elastic constants in VASP, 6 runs (100 atoms): 597 to 1,539 s each on 16 vCPUs (AMD EPYC).", "HSE06 levels in VASP, 4 runs (100 atoms): 154 to 267 s each on 16 vCPUs (AMD EPYC, Intel Xeon).", "r²SCAN optical spectrum in VASP, 4 runs (100 atoms): 530 to 701 s each on 16 vCPUs (AMD EPYC).", "r²SCAN response to a field in VASP, with no result: 6,997 s on 16 vCPUs (AMD EPYC)."]}